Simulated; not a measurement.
{"formula": "La16Al13", "space_group": "P-62m", "property": "Bader charges", "method": {"name": "r²SCAN, with Bader's analysis of the density", "program": "our DFT code", "known_error": "In our tests on over 100 crystals, our DFT code's and VASP's mean charges of an element differed by 0.01 e in the median, and by about 0.3 e at most, in perchlorates, where our DFT code's match a calculation with all the electrons."}, "notes": ["Sites are numbered by element in the order of the structure's list, and are given only where an element's atoms differ by 0.05 e or more.", "A Bader charge is not an oxidation state: in a salt it's usually smaller, and in an alloy it also counts how the atoms share the space.", "Our own script averages the atoms' charges, and gives any maximum of the density on a bond between two like atoms of a non-metal or metalloid to those atoms.", "Electrons between the atoms, as in an electride, count as an atom's unless the density has a maximum there."], "caution": "The crystal's structure or ground state is in some doubt; see the notes after the results.", "structure": {"cell": {"a": 9.184, "c": 11.231}, "sites": [["La", "3f", 0.263, 0, 0], ["La", "3g", 0.7712, 0, 0.5], ["La", "4h", "1/3", "2/3", 0.3364], ["La", "6i", 0.6116, 0, 0.1643], ["Al", "2c", "1/3", "2/3", 0], ["Al", "2e", 0, 0, 0.2371], ["Al", "3g", 0.4206, 0, 0.5], ["Al", "6i", 0.2849, 0, 0.2907]], "relaxed_in": "r²SCAN", "starting_structure": "a measured one from the Crystallography Open Database"}, "values": {"mean_charges_e": {"La": 0.93, "Al": -1.14}, "charges_of_unlike_sites_e": {"La1": 0.93, "La2": 1.13, "La3": 0.92, "La4": 0.83, "Al1": -1.57, "Al2": -0.76, "Al3": -0.99, "Al4": -1.19}, "mean_basin_volumes_Å3": {"La": 27.4, "Al": 29.3}}, "ground_state": {"method": "r²SCAN", "program": "our DFT code", "energy_above_hull_meV_per_atom": 5, "magnetic_order": "ferrimagnetic", "kind_of_order_is_decided_in_this_method": false}, "notes_on_the_results": {"notes": ["The remaining notes are on the crystal's structure and ground state.", "The magnetic order is undecided, since the lowest states are too close to rank with confidence. DFT often gives a metal weak moments that the real one lacks, so this one's may not be real."]}, "run_times": {"this_property": ["Our DFT code, r²SCAN single point with Bader charges, 2 runs (29 atoms, 180 k-points, spin-polarised): 2.8 to 5.0 min each on 16 vCPUs (AMD EPYC)."]}}